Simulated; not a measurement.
{"formula": "CaZnO2", "space_group": "Pna2_1", "property": "surface energy and band edges", "of": {"face": "(0 1 0)", "termination": "O, with CaZn at 0.11 Å, O at 0.24 Å, O at 1.77 Å and CaZnO at 1.94 Å beneath it as cut"}, "method": {"name": "r²SCAN on a slab, with HSE06 for the band edges that are marked so", "program": "dft", "known_error": "In our tests on ten faces, ionisation energies were on average 0.4 eV off in HSE06 and 0.8 in r²SCAN, and up to 1.1 and 1.7 too low (MgO), and seven faces' affinities 0.3 and 0.4 eV off on average, and up to 0.9 and 1.2; the surface energy is untested."}, "notes": ["The band edges are the crystal's own, and leave out the face's states in the gap.", "The cut breaks 6.3 Ca–O (2.21 Å) and 6.3 Zn–O (2.00 Å) bonds per nm², for the two new faces together.", "The slab is bare and stoichiometric. A learned potential (PET-OMat) chose its cut and starting positions, from which r²SCAN relaxed it, with its middle held. A reconstruction may have been missed.", "The remaining notes are on the crystal's structure and ground state.", "The gap in r²SCAN is typically 20 to 30% too narrow, by our tests."], "caution": "The crystal's structure or ground state is in some doubt; see the notes after the results.", "values": {"surface_energy_J_per_m2": 0.94, "ionisation_energy_eV": 4.93, "electron_affinity_eV": 2.21, "ionisation_energy_hse06_eV": 5.67, "electron_affinity_hse06_eV": 1.83, "gap_at_face_eV": 2.57, "filled_surface_states_above_valence_top_eV": 0.15, "tensile_surface_stress_averaged_over_directions_N_per_m": 0.5, "outer_atoms_move_out_from_slab_middle_A": {"O": -0.02}}, "structure": {"cell": {"a": 6.136, "b": 7.158, "c": 5.151}, "sites": [["Ca", "4a", 0.1047, 0.1218, 0], ["Zn", "4a", 0.0729, 0.6293, 0.019], ["O", "4a", 0.047, 0.6073, 0.4016], ["O", "4a", 0.1031, 0.1405, 0.4508]], "relaxed_in": "r²SCAN", "starting_structure": "a calculated one from the Alexandria database", "slab": {"atoms": 48, "thickness_A": 21.5, "surface_cell": {"a": 5.15, "b": 6.14, "gamma": 90.0}}}, "ground_state": {"method": "r²SCAN", "program": "dft", "energy_above_hull_meV_per_atom": 91, "magnetic_order": "none"}, "notes_on_the_results": {"notes": ["Another cut of this face gives 0.98 J/m².", "The remaining notes are on the crystal's structure and ground state.", "Another structure of this formula, one built by analogy with a form of SrZnO₂, in space group Pnma, lies 57 meV per atom below the crystal."]}, "run_times": {"this_property": ["The learned potential PET-OMat, first guess at the structure, which DFT may not use (16 atoms): 11 s on 4 vCPUs (Intel Xeon).", "The learned potential PET-OMat, screening and relaxations of candidate slabs, 3 runs (at most 128 atoms): from 37 s (1 face) to 11 min (13 faces) on 16 vCPUs, summing to 13 min.", "r²SCAN relaxation in a fixed cell, 11 runs (cell with vacuum): from 14 s (32 atoms, 12 k-points, 4 steps) to 2.5 min (80 atoms, 8 k-points, 5 steps) on 16 vCPUs, summing to 9.6 min.", "r²SCAN single point, 9 runs: from 15 s (16 atoms, 48 k-points) to 65 s (32 atoms, 16 k-points, cell with vacuum) on 4 vCPUs (Intel Xeon), summing to 4.5 min.", "r²SCAN single point, 12 runs (cell with vacuum): from 16 s (48 atoms, 6 k-points) to 1.8 min (80 atoms, 12 k-points) on 16 vCPUs, summing to 8.8 min.", "r²SCAN single point with band energies, 5 runs (cell with vacuum): from 59 s (48 atoms, 12 k-points, bands at 29 k-points) to 4.3 min (80 atoms, 12 k-points, bands at 22 k-points) on 16 vCPUs, summing to 9.6 min.", "r²SCAN single point with band energies, 2 runs (16 atoms, bands at 1 k-point): 12 s (36 k-points) and 13 s (54 k-points) on 4 vCPUs (Intel Xeon).", "HSE06 single point with band energies (16 atoms, 54 k-points, bands at 1 k-point): 48 s on 16 vCPUs (Intel Xeon).", "HSE06 single point, 5 runs (6 k-points, cell with vacuum): from 52 s (32 atoms) to 1.8 min (48 atoms) on 16 vCPUs (Intel Xeon), summing to 6.2 min.", "Together these used 13 vCPU-hours.", "These runs were for 6 cuts of its faces together."]}}